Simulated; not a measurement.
{"material": "amorphous Ni₄₄Au₃₁P₂₅", "nominal_atomic_percent": {"Au": 31.0, "Ni": 44.0, "P": 25.0}, "how_its_cells_were_made": "The learned potential PET-MAD-S 1.6 cooled 6 melts of about 100 atoms (starting temperature 1500 to 1700 K) at 17 to 19 K/ps, with its pressure corrected to DFT's, to 45% of their starting temperature, and then to 300 K in a few ps. VASP, in r²SCAN at one k-point, without spin, then relaxed each glass's atoms and volume at 0 K. So fast a quench leaves more disorder than a real glass has, and the composition may really crystallise or unmix.", "caution": "Some of these results are doubtful; see the notes after them.", "cell": "Number 1 of 6. One cell's values scatter about the glass's.", "atoms_in_the_cell": {"Au": 31, "Ni": 44, "P": 25}, "structure": {"method": "A learned potential's quench, relaxed in r²SCAN by VASP.", "cubic_cell_side_angstrom": 11.167, "positions_angstrom": {"Au": [[4.35, 4.67, 3.1], [4.14, 8.2, 5.1], [6.53, 5.78, 7.72], [3.51, 8.8, 0.2], [10.96, 4.88, 4.75], [10.38, 8.33, 9.64], [2.94, 6.69, 9.33], [1.62, 5.66, 2.71], [3.17, 10.86, 7.65], [6.11, 3.9, 5.8], [4.87, 7.4, 2.32], [10.83, 7.46, 3.52], [10.9, 9.38, 1.45], [1.15, 7.28, 0.34], [1.72, 6.87, 5.34], [1.99, 11.16, 1.51], [10.28, 7.57, 6.72], [6.71, 5.31, 1.62], [8.95, 5.19, 6.58], [1.44, 9.97, 10.05], [3.96, 5.74, 6.72], [8.6, 7.56, 0.8], [1.71, 8.45, 7.64], [7.48, 8.29, 6.88], [8.3, 2.14, 5.47], [0.36, 5.94, 8.61], [4.44, 10.35, 2.57], [8.76, 6.13, 9.49], [6.43, 9.34, 0.94], [4.62, 8.39, 7.94], [2.14, 8.6, 2.83]], "Ni": [[4.89, 1.82, 6.7], [4.96, 3.77, 8.63], [8.64, 3.56, 10.09], [6.69, 7.93, 4.34], [6.79, 3.23, 3.37], [5.67, 1.01, 0.46], [8.26, 0.22, 1.14], [5.08, 3.53, 0.62], [9.01, 9.06, 4.48], [5.65, 10.61, 6.96], [2.37, 4.15, 8.08], [1.51, 1.66, 8.7], [7.2, 10.47, 3.24], [7.17, 2.69, 7.98], [0.85, 4.71, 0.27], [3.27, 5.74, 0.77], [5.94, 1.01, 4.57], [2.36, 2.21, 6.37], [9.25, 5.51, 2.28], [10.16, 0.17, 4.8], [10.63, 2.44, 4.02], [9.08, 10.43, 8.35], [0.77, 2.14, 0.21], [3.88, 10.84, 5.09], [7.96, 1.02, 9.9], [2.28, 3.29, 4.09], [7.65, 5.52, 4.21], [10.19, 11.02, 10.63], [10.38, 2.04, 9.32], [6.56, 4.94, 10.24], [10.65, 0.81, 1.99], [3.33, 0.64, 10.14], [4.57, 1.92, 2.66], [7.92, 10.76, 5.96], [10.23, 3.33, 1.71], [0.75, 10.75, 6.56], [1.64, 0.78, 4.28], [0.13, 3.4, 7.23], [6.74, 9.81, 9.14], [5.55, 1.05, 9.06], [5.33, 6.97, 10.94], [7.64, 2.76, 1.06], [2.97, 3.29, 10.33], [2.58, 3.48, 1.64]], "P": [[5.01, 10.44, 10.34], [2.02, 9.76, 4.99], [7.32, 0.54, 7.77], [0.84, 3.6, 9.6], [6.02, 9.95, 4.96], [6.56, 7.57, 9.29], [3.59, 2.15, 8.37], [9.56, 1.84, 0.25], [3.6, 1.84, 0.72], [9.23, 3.28, 7.98], [3.83, 1.83, 4.75], [8.43, 7.33, 3.21], [11.13, 0.08, 8.61], [4.4, 5.05, 10.32], [6.7, 1.28, 2.45], [8.43, 9.75, 10.58], [1.9, 4.42, 5.96], [9.91, 9.86, 6.37], [5.5, 6.07, 4.66], [1.0, 2.29, 2.49], [6.5, 2.76, 10.22], [8.87, 3.71, 3.45], [0.29, 1.64, 5.87], [9.36, 10.56, 2.95], [9.88, 5.02, 0.25]]}}, "density": {"method": "The volume that VASP's r²SCAN gave after the learned potential's quench.", "known_error": "Against 31 measured amorphous metals it was 3% high on average, and its root-mean-square error in a change was 9%.", "g_per_cm3": 11.3}, "resistivity": {"method": "Calculated by the Kubo–Greenwood formula, in r²SCAN without spin, by our plane-wave PAW DFT code, at 500 eV on a shifted 3×3×3 mesh. The formula's delta function is broadened to a half-width of 0.1 eV at 1/e of its height. The conductivity is averaged over the axes. The structure is VASP's relaxed one, with no thermal motion, so the temperature enters only by the Fermi function. Spin–orbit coupling, localisation beyond the cell, and a real sample's impurities, voids and surfaces are left out.", "known_error": "It narrowly missed our bar on 93 measured amorphous metals with under 40% of Mn, Fe and Co. It was about 10% low on average, and the root-mean-square error of the logarithm was 26% (32% among films), against 53% for one constant. By a split made afterwards, the 71 that are based on transition metals give 21% against 28%, with 83% of clearly different pairs in the right order, where our bar is 85%. All ten that measure over 300 µΩ cm came out at 0.4 to 0.7 of that. Only one of the 93 held nitrogen, and none was a boride or phosphide of an early transition metal.", "cautions": ["Some of these results are doubtful; see the notes after them."], "at_300_k_microohm_cm": 174.0, "at_other_broadenings_microohm_cm": {"0.05 eV": 222.0, "0.2 eV": 152.0, "0.4 eV": 149.0}, "notes_on_the_results": {"cautions": ["In this cell, the program found no broadening at which the conductivity is level at 300 K.", "Halving or doubling the broadening changes it by over a fifth, so it isn't converged.", "Among the checked alloys that were calculated at 100 to 200 µΩ cm, one constant did as well as this method (22%), so a small difference from another such alloy may not be real."]}}, "density_of_states": {"method": "Our sums over the same levels, in r²SCAN without spin, by our plane-wave PAW DFT code, each broadened by exp(−x²/s²) with s = 0.15 eV, and counting both spins.", "known_error": "It wasn't checked against measurements. A measured Sommerfeld coefficient is larger than the bare one, by the electrons' coupling to vibrations and spins.", "at_the_fermi_level_per_ev_and_atom": 0.39}, "notes_on_the_results": {"caution": ["Some or all of this alloy's cells have partly unmixed, into domains about as wide as a cell. So the values can depend on the cell's size, and needn't be a uniform glass's."]}, "run_times": ["r²SCAN ground state and Kubo–Greenwood sums in our DFT code (100 atoms): 233 s on 16 vCPUs (AMD EPYC)."]}